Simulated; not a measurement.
{"formula": "ScPdGa3", "space_group": "Pm-3m", "property": "electric field gradients and quadrupole couplings", "method": {"name": "r²SCAN", "program": "our DFT code", "known_error": "In our tests on 74 crystals, 83 quadrupole couplings of various elements lay typically 10% from the measured ones, and within 25% four times in five, though small ones can be far off."}, "notes": ["The gradients are for atoms at rest. Vzz is the tensor's principal value of largest size. A coupling is the size of eQVzz/h, for the isotope's tabulated quadrupole moment Q (Stone, IAEA, INDC(NDS)-0833, 2021). A site's number counts its element's sites in the structure's order.", "The gradient at Pd is what is left of large parts that cancel. In our repeats of gradients over 0.3 × 10²¹ V/m² that passed our other checks, our DFT code's and VASP's sizes differed by over a quarter at 3 of 36 sites of Pd and 12 of 55 of Pt."], "caution": "Some of these results are doubtful; see the notes after them.", "structure": {"cell": {"a": 6.286}, "sites": [["Sc", "3c", 0, 0.5, 0.5], ["Pd", "3d", 0.5, 0, 0], ["Ga", "1b", 0.5, 0.5, 0.5], ["Ga", "8g", 0.2193, 0.2193, 0.2193]], "relaxed_in": "r²SCAN", "starting_structure": "a calculated one, made by putting other elements into a structure from the Materials Project or the Crystallography Open Database and relaxing it with the learned potential PET-OMat"}, "values": {"sites": {"Sc": {"Vzz_1e21_V_per_m2": 3.24, "asymmetry": 0.0, "isotope": "45Sc", "quadrupole_coupling_size_MHz": 17.2, "highest_NQR_line_MHz": 3.69}, "Pd": {"Vzz_1e21_V_per_m2": 2.64, "asymmetry": 0.0, "isotope": "105Pd", "quadrupole_coupling_size_MHz": 42.2, "highest_NQR_line_MHz": 12.6}, "Ga1": {"Vzz_1e21_V_per_m2": 0.0}, "Ga2": {"Vzz_1e21_V_per_m2": 6.43, "asymmetry": 0.0, "Vzz_axis": "along ⟨111⟩", "isotope": "69Ga", "quadrupole_coupling_size_MHz": 26.6, "highest_NQR_line_MHz": 13.3}}}, "ground_state": {"method": "r²SCAN", "program": "our DFT code", "energy_above_hull_meV_per_atom": 27, "magnetic_order": "none"}, "notes_on_the_results": {"notes": ["By Löwdin's projections, Ga2's p orbital along the axis of Vzz holds 0.65 electrons, and the two across it 0.80 each on average. These counts move charge from anions to cations, so they compare only between sites with like neighbours, and to about 0.03 electron. In our tests an imbalance of under 0.2 electron followed the gradient poorly.", "At Sc and Pd, a coarser mesh of k-points may change the gradient by up to a quarter, or by 0.04 × 10²¹ V/m² where it is small."]}, "run_times": {"this_property": ["Our DFT code, r²SCAN single point with electric field gradients, 2 runs (15 atoms): 21 s (500 k-points) and 30 s (686 k-points) on 4 vCPUs (AMD EPYC).", "Our DFT code, r²SCAN single point (15 atoms, 500 k-points): 28 s on 4 vCPUs (AMD EPYC).", "Together these used 5.3 vCPU-minutes."]}}